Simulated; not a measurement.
{"formula": "Ba2InGa2As4", "space_group": "C2/m", "property": "Bader charges", "method": {"name": "r²SCAN+rVV10, with Bader's analysis of the density", "program": "our DFT code", "known_error": "In our tests on over 100 crystals, our DFT code's and VASP's mean charges of an element differed by 0.01 e in the median, and by about 0.3 e at most, in perchlorates, where our DFT code's match a calculation with all the electrons."}, "notes": ["A Bader charge is not an oxidation state: in a salt it's usually smaller, and in an alloy it also counts how the atoms share the space.", "Our own script averages the atoms' charges, and gives any maximum of the density on a bond between two like atoms of a non-metal or metalloid to those atoms.", "Electrons between the atoms, as in an electride, count as an atom's unless the density has a maximum there."], "structure": {"cell": {"a": 16.157, "b": 4.171, "c": 7.521, "beta": 111.2}, "sites": [["Ba", "4i", 0.1278, 0, 0.5448], ["In", "2a", 0, 0, 0], ["Ga", "4i", 0.3294, 0, 0.018], ["As", "4i", 0.2097, 0, 0.1835], ["As", "4i", 0.482, 0, 0.2432]], "relaxed_in": "r²SCAN+rVV10", "starting_structure": "a calculated one from the Alexandria database"}, "values": {"mean_charges_e": {"Ba": 1.32, "In": 0.77, "Ga": 0.59, "As": -1.15}, "mean_basin_volumes_Å3": {"Ba": 28.2, "In": 20.6, "Ga": 16.4, "As": 31.6}}, "ground_state": {"method": "r²SCAN+rVV10", "program": "our DFT code", "energy_above_hull_meV_per_atom": 107, "magnetic_order": "none"}, "run_times": {"this_property": ["Our DFT code, r²SCAN+rVV10 single point with Bader charges (9 atoms, 432 k-points): 27 s on 16 vCPUs (Intel Xeon)."]}}